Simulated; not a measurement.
{"formula": "Cu2HgGeTe2Se2", "space_group": "C2", "property": "point defect", "of": {"defect": "F on Se's site"}, "method": {"name": "r²SCAN+rVV10 supercell at one k-point, searched from several starting structures in PBEsol, corrected for its size, and set against HSE06's band edges", "program": "VASP 6.6.1, with our DFT code for the band edges and the permittivity, and pydefect 0.10.1 for the correction", "known_error": "Twenty donors' levels were 0.15 eV from measured ones on average, but the seven deeper than 0.1 eV were 0.4 off and the worst 1.4; formation energies were 0.5 eV off for Schottky and Frenkel pairs, nearly all in halides, and a like calculation of neutral oxygen vacancies was 0.8 eV off; those tests had no host whose gap r²SCAN closes."}, "notes": ["F₂ is taken as no richer than at 1000 K and 1 bar, and all else is at 0 K.", "Only the nearest neighbours are listed, so longer bonds may be left out.", "The remaining notes are on the crystal's structure and ground state.", "r²SCAN+rVV10 puts Cu's and Ag's filled d levels too high, so such a compound's gap is typically 0.6 to 1.1 eV too narrow, and can close."], "caution": "Some of these results are doubtful; see the notes after them.", "structure": {"cell": {"a": 12.838, "b": 5.965, "c": 5.95, "beta": 116.75}, "sites": [["Cu", "4c", 0.2498, 0, 0.2773], ["Hg", "2a", 0, 0.5035, 0], ["Ge", "2b", 0, 0.0315, 0.5], ["Te", "4c", 0.1416, 0.7773, 0.8699], ["Se", "4c", 0.134, 0.2424, 0.3976]], "relaxed_in": "r²SCAN+rVV10", "starting_structure": "a calculated one from the Open Quantum Materials Database"}, "values": {"host_band_gap_eV": 0.42, "stable_charges": [1, -1], "transition_levels": [{"charges": "+1/-1", "above_valence_band_eV": 0.28, "below_conduction_band_eV": 0.14}], "formation_energy_with_fermi_level_at_valence_band_top_eV": {"+1": 1.08, "-1": 1.65, "-2": 2.58}, "formation_energy_with_fermi_level_in_mid_gap_eV": 1.29, "growth_for_these_energies": {"favours_the_defect": "most", "chemical_potentials_from_elements_at_0_K_eV": {"F": -3.33, "Se": -0.51}, "in_equilibrium_with": ["the phases into which the crystal would decompose, in its place", "elemental Ge", "solid GeTe from Alexandria", "solid Cu₅Ge₂Se₇ (structure by analogy)", "solid Cu₃GeTe₄ (structure by analogy)", "solid Ge₃F₈ from the Materials Project"]}}, "ground_state": {"method": "r²SCAN+rVV10", "program": "our DFT code", "energy_above_hull_meV_per_atom": 20, "magnetic_order": "none"}, "notes_on_the_results": {"notes": ["Charges from +1 to −3 were calculated, in a supercell of 48 atoms whose images lie 11.1 Å apart. There, at one mean-value k-point, away from Γ, VASP relaxed 21 defect structures with PBEsol, and then, with r²SCAN+rVV10, the best at each charge that the defect held. A relaxation stops, often at its first step in the second functional, once it is predicted to gain under 4 meV more in the first or 8 meV in the second, and that gain is counted. One that runs out of steps may have up to 50 meV left. The size correction (after Kumagai and Oba) uses a static permittivity of 16.2 to 19.0 by axis, from our DFT code's perturbation theory with r²SCAN. That functional gives this crystal next to no gap, so the permittivity is a rough one, from a coarse k-mesh that avoids the points of high symmetry.", "Aligned by the mean electrostatic potential, HSE06's valence-band top lies 0.41 eV below r²SCAN+rVV10's, and its conduction-band bottom 0.01 eV above r²SCAN+rVV10's, whose gap is 0.01 eV with the supercell's settings. Since its bands meet or nearly do, r²SCAN+rVV10's edges needn't be the same states as HSE06's, so whatever rests on them is rough. Spin–orbit coupling is left out, and may narrow that gap by up to a few tenths of an eV. Unless it is said below, a deep level stays put while those edges move, so its depth changes by that edge's shift.", "The level (+1/−1) takes more than one electron at once (negative U), and there the charge 0 lies 0.14 eV higher by a hydrogen-like estimate.", "At a charge of +1, it has 1 Ge at 1.79 Å, where Se had 2 Cu at 2.40 Å, 1 Ge at 2.42 Å and 1 Hg at 2.71 Å (of which 2 Cu are now 3.51 to 3.64 Å away and 1 Hg is now 3.11 Å away), and lies 0.9 Å off the site, and 2 Cu atoms have moved 0.6 to 0.7 Å away from the defect's site. At a charge of −1, it has 2 Cu at 2.03 Å, where Se had 2 Cu at 2.40 Å, 1 Ge at 2.42 Å and 1 Hg at 2.71 Å (of which 1 Hg is now 2.95 Å away and 1 Ge is now 2.77 Å away), and lies 1.1 Å off the site, and one Hg atom has moved 0.9 Å towards the defect's site.", "These energies put the crystal 20 meV per atom above its competing phases of other formulas, which is within the functional's error, so it is taken as level with them, which narrows the chemical potentials' range or fixes them.", "With the Fermi level at the valence-band top, the formation energy is 3.63 eV at a charge of −3. By these runs that charge is never stable, and in a larger cell the defect may not keep it."]}, "run_times": {"this_property": ["Our DFT code, r²SCAN single point (8 atoms, 48 k-points): 11 s on 4 vCPUs (AMD EPYC).", "Our DFT code, r²SCAN single point (8 atoms, 432 k-points): 17 s on 16 vCPUs (AMD EPYC).", "Our DFT code, r²SCAN single point with band energies (8 atoms, 216 k-points, bands at 282 k-points): 35 s on 16 vCPUs (AMD EPYC).", "Our DFT code, r²SCAN single point with band energies, 3 runs (8 atoms): from 13 s (5×5×5 k-mesh, bands at 4 k-points) to 29 s (216 k-points, bands at 15 k-points) on 4 vCPUs (AMD EPYC), summing to 69 s.", "Our DFT code, HSE06 single point with band energies, 2 runs (8 atoms, 75 k-points): 2.3 min (bands at 2 k-points) and 2.4 min (bands at 5 k-points) on 16 vCPUs (AMD EPYC).", "Our DFT code, HSE06 single point (8 atoms, 75 k-points): 1.8 min on 16 vCPUs (AMD EPYC).", "Our DFT code, r²SCAN DFPT permittivity and Born charges with their ground state (8 atoms, 42 k-points): 3.1 min on 16 vCPUs (AMD EPYC).", "Our DFT code, r²SCAN DFPT Γ-point phonons with their ground state (8 atoms, 42 k-points): 14 min on 16 vCPUs (AMD EPYC).", "pydefect, finite-size charge corrections, 22 runs: 2 to 6 s each on 4 vCPUs (Intel Xeon), summing to 72 s.", "Its runs, timed or not, include those on the perfect crystal, and any on an element, but not those behind its hull of competing phases."]}}